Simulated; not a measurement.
{"formula": "TiSb3(PO4)6", "space_group": "R3", "property": "band gap and magnetic moments under pressure", "method": {"name": "r²SCAN+U (U = 1.4 eV on Ti), from cells of slightly less and more volume with the shape and atoms relaxed, at 0 K", "program": "dft", "known_error": "In our tests of r²SCAN on nine mostly stiff crystals without moments, the gap's dE/d ln V was on average 1.0 eV from the measured one and its dE/dP 7 meV per GPa, though a soft crystal's error per GPa can be many times that, and those tests say nothing of a magnet's slopes."}, "notes": ["The slopes leave out spin–orbit coupling, which can change them.", "The remaining notes are on the crystal's structure and ground state.", "r²SCAN+U can choose the wrong magnetic order, or give one to a crystal that really has none."], "caution": "Some of these results are doubtful; see the notes after them.", "values": {"gap_slope_with_pressure_meV_per_GPa": 2.8, "gap_slope_with_log_volume_eV": -0.15, "least_direct_gap_slope_with_log_volume_eV": null, "log_moment_slope_with_log_volume": null, "hydrostatic_bulk_modulus_GPa": 55.0}, "structure": {"cell": {"a": 8.339, "c": 22.813}, "sites": [["Ti", "3a", 0, 0, 0.0012], ["Sb", "3a", 0, 0, 0.2055], ["Sb", "3a", 0, 0, 0.5085], ["Sb", "3a", 0, 0, 0.7164], ["P", "9b", 0.0073, 0.2916, 0.1084], ["P", "9b", 0.0007, 0.7107, 0.607], ["O", "9b", -0.0446, 0.1735, 0.7713], ["O", "9b", 0.0162, 0.2001, 0.052], ["O", "9b", 0.0732, 0.8563, 0.2543], ["O", "9b", 0.0838, 0.8623, 0.5584], ["O", "9b", 0.1887, 0.4448, 0.8246], ["O", "9b", 0.1529, 0.7053, 0.3299], ["O", "9b", 0.1396, 0.6471, 0.6172], ["O", "9b", 0.2067, 0.4445, 0.1255]], "relaxed_in": "r²SCAN+U (U = 1.4 eV on Ti)", "starting_structure": "a calculated one from the Materials Project"}, "ground_state": {"method": "r²SCAN+U", "program": "dft", "energy_above_hull_meV_per_atom": 20, "band_gap_eV": 0.47, "band_gap_with_spin_orbit_eV": 0.47, "magnetic_order": "antiferromagnetic", "kind_of_order_is_decided_in_this_method": false}, "notes_on_the_results": {"notes": ["With 2% less and more volume (steps of 0.02 in ln V), and the shape and atoms relaxed, in the same magnetic order, the pressure changes by +1.14 and −1.06 GPa, which is a bulk modulus of 55.0 GPa. Each 1% of volume changes a by 0.33% and c by 0.35%.", "The r²SCAN+U gap changes by +1 meV when squeezed and by −5 meV when stretched, so dE/d ln V is −0.15 eV and dE/dP is 2.8 meV per GPa. The two sides differ, so that slope is rough.", "The least direct gap changes by −28 meV when squeezed and by +4 meV when stretched. Those make no single slope. The squeezed side alone gives a dE/d ln V of 1.38 eV and the stretched side 0.19, and neither counts as a result.", "The moments are too weak for a slope, at 0.032 μB per atom. From the squeezed cell to the stretched one, the integral of the spin density's size is 0.032, 0.032 and 0.032 μB per atom.", "A slope of under 1 eV in the volume is within the method's error, so even its sign is unsure.", "The remaining notes are on the crystal's structure and ground state.", "The crystal's relaxation moved far from the starting structure.", "Started from a learned potential's guess instead, DFT relaxes the crystal into another form, with space group R3 and 13.22 Å³ per atom, which is 4 meV per atom lower.", "Where a spin is spread over several atoms, as here, the gap in r²SCAN+U was mostly from a tenth to nearly all of HSE06's in our tests."]}, "run_times": {"this_property": ["r²SCAN+U relaxation in a fixed cell, 9 runs (68 atoms, 48 k-points, spin-polarised): from 2.4 min (5 steps) to 10 min (7 steps) on 16 vCPUs, summing to 52 min.", "r²SCAN+U single point with band energies, 3 runs (68 atoms, 48 k-points, spin-polarised): from 2.0 min to 2.5 min (both of those: bands at 48 k-points) on 16 vCPUs (AMD EPYC), summing to 7.0 min.", "Together these used 16 vCPU-hours."]}}